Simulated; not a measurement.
{"formula": "ScNbO4", "space_group": "P2/c", "property": "core-level binding energy in X-ray photoemission", "of": {"line": "Sc 2p3/2"}, "method": {"name": "HSE06 without the valence electrons' spin–orbit coupling, with a core electron taken out of one atom in a supercell of 48 atoms, and the valence electrons relaxed (ΔSCF)", "program": "dft", "known_error": "In our tests without moments, this calculation in HSE06 missed 25 measured lines of B to Ti by 0.45 eV on average, mostly on the low side."}, "notes": ["The hole leaves the supercell charged. The DFT code adds 0.51 eV for its periodic images, with the electrons' permittivity of 4.7 to 5.2 that it gives in r²SCAN.", "Counted from the valence band's top, an energy tells as much of that top as of the atom's charge, and a spectrum that is counted from the Fermi level would lie higher.", "The energies are the calculation's own, with no measured line to set their scale. In the supercell, the DFT code's search for a lower state of the electrons was off. Satellites, vibrations and surfaces are left out.", "The remaining notes are on the crystal's structure and ground state.", "In a wide-gap oxide of Ti, V, Nb, Ta, Mo or W, the gap in r²SCAN is typically 0 to 15% below the measured edge of absorption, by our tests."], "structure": {"cell": {"a": 4.821, "b": 5.689, "c": 5.093, "beta": 91.08}, "sites": [["Sc", "2e", 0, 0.1824, 0.25], ["Nb", "2f", 0.5, 0.6838, 0.25], ["O", "4g", 0.236, 0.1144, 0.5928], ["O", "4g", 0.2815, 0.3937, 0.0621]], "relaxed_in": "r²SCAN", "starting_structure": "a calculated one from the Materials Project"}, "values": {"binding_energy_from_the_valence_band_top_eV": 397.93, "counted_from": "the valence band's top"}, "ground_state": {"method": "r²SCAN", "program": "dft", "energy_above_hull_meV_per_atom": 0, "magnetic_order": "none"}, "notes_on_the_results": {"notes": ["The same calculation in plain r²SCAN gives 400.89 eV. Part of that difference is the core's own, and alike in all of the element's crystals."]}, "run_times": {"this_property": ["HSE06 single point (12 atoms, 32 k-points): 12 s on 16 vCPUs (AMD EPYC).", "r²SCAN DFPT permittivity and Born charges with their ground state (12 atoms, 72 k-points, further k-points of its own for the field's response): 8 s on 16 vCPUs (AMD EPYC).", "pydefect, image-charge correction: 1 s on 4 vCPUs (AMD EPYC).", "HSE06 ΔSCF core-level binding energy from a ground state and a spin-polarised core-hole run (48 atoms, 2×2×2 k-mesh): 8.4 min on 16 vCPUs (AMD EPYC).", "r²SCAN single point (12 atoms, 32 k-points): 6 s on 4 vCPUs (AMD EPYC).", "r²SCAN ΔSCF core-level binding energy from a ground state and a spin-polarised core-hole run (48 atoms, 2×2×2 k-mesh): 37 s on 16 vCPUs (AMD EPYC).", "Together these used 2.5 vCPU-hours."]}}